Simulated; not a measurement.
{"formula": "YMgAlSe4", "space_group": "Imma", "property": "point defect", "of": {"defect": "Ca on Y's site"}, "method": {"name": "r²SCAN+rVV10 supercell at one k-point, searched from several starting structures in PBEsol, corrected for its size, and set against HSE06's band edges", "program": "VASP 6.6.1, with our DFT code for the band edges and the permittivity, and pydefect 0.10.1 for the correction", "known_error": "Twenty-four acceptors' levels were 0.26 eV from measured ones on average, and mostly too deep, and localised holes were up to 0.8 eV too deep; formation energies were 0.5 eV off for Schottky and Frenkel pairs, nearly all in halides, and a like calculation of neutral oxygen vacancies was 0.8 eV off."}, "notes": ["Charges from +1 to −1 were calculated, in a supercell of 56 atoms whose images lie 11.1 Å apart. There, at one mean-value k-point, away from Γ, VASP relaxed eight defect structures with PBEsol, and then, with r²SCAN+rVV10, the best at each charge that the defect held. A relaxation stops, often at its first step in the second functional, once it is predicted to gain under 4 meV more in the first or 8 meV in the second, and that gain is counted. One that runs out of steps may have up to 50 meV left. The size correction (after Kumagai and Oba) uses a static permittivity of 11.8 to 13.5 by axis.", "Only the nearest neighbours are listed, so longer bonds may be left out."], "caution": "Some of these results are doubtful; see the notes after them.", "structure": {"cell": {"a": 7.867, "b": 7.874, "c": 11.121}, "sites": [["Y", "4c", 0.25, 0.25, 0.25], ["Mg", "4a", 0, 0, 0], ["Al", "4e", 0, 0.25, 0.619], ["Se", "8h", 0, 0.0065, 0.7524], ["Se", "8i", 0.2408, 0.25, 0.9963]], "relaxed_in": "r²SCAN+rVV10", "starting_structure": "a calculated one from the Alexandria database"}, "values": {"host_band_gap_eV": 1.4, "stable_charges": [0, -1], "further_charges_may_be_stable": true, "transition_levels": [{"charges": "0/-1", "above_valence_band_eV": 0.37, "below_conduction_band_eV": 1.03}], "formation_energy_with_fermi_level_at_valence_band_top_eV": {"0": 1.25, "-1": 1.62}, "formation_energy_with_fermi_level_in_mid_gap_eV": 0.92, "growth_for_these_energies": {"favours_the_defect": "most", "chemical_potentials_from_elements_at_0_K_eV": {"Ca": -4.46, "Y": -5.13}, "in_equilibrium_with": ["the phases into which the crystal would decompose, in its place", "solid Y₂Se₃ from the Materials Project", "solid Y₈Se₁₅ (structure by analogy)", "solid CaY₂Se₄ (structure by analogy)"]}, "unpaired_electrons": {"0": 1, "-1": 0}, "capture_of_a_carrier": {"charge_before": 0, "captures": "electron", "zero_phonon_line_eV": 1.03, "relaxation_energy_eV": 0.43, "mean_phonon_energy_meV": 28, "huang_rhys_factor": 15.5, "classical_barrier_to_nonradiative_capture_eV": 0.21, "emission_peak_if_radiative_eV": 0.6, "emission_width_at_300_K_eV": 0.37}}, "ground_state": {"method": "r²SCAN+rVV10", "program": "our DFT code", "energy_above_hull_meV_per_atom": 58, "magnetic_order": "none"}, "notes_on_the_results": {"notes": ["Aligned by the mean electrostatic potential, HSE06's valence-band top lies 0.32 eV below r²SCAN+rVV10's, and its conduction-band bottom 0.05 eV above r²SCAN+rVV10's, whose gap is 1.03 eV with the supercell's settings. Unless it is said below, a deep level stays put while those edges move, so its depth changes by that edge's shift.", "At the level (0/−1) the hole is localised on a single Se (one with 1 Al, 1 Ca and 2 Mg neighbours), though it is at the point of spreading. Its energy is taken from the orbital that it empties, in the distorted cell with that orbital filled, since r²SCAN would spread it out, and moves with the valence-band top from r²SCAN to HSE06. It isn't known whether the defect can turn positive, since no starting structure put a second hole into the first one's distortion.", "At a charge of −1, it has 6 Se at 2.86 Å, where Y had 6 Se at 2.82 Å. At a charge of 0 the defect has the localised hole. 53% of its orbital is on one Se, with 18% in all on two more Se nearby. The first Se's bond to Al, of 2.37 Å, lengthens by 0.06 Å, its 2 bonds to Mg, of 2.70 Å, lengthen by between 0.13 and 0.25 Å, and its bond to Ca, of 2.86 Å, lengthens by 0.14 Å.", "These energies put the crystal 58 meV per atom above its competing phases of other formulas, so it is taken as level with them, which narrows the chemical potentials' range or fixes them.", "At a charge of 0 the defect can capture an electron from the conduction-band bottom, which frees 1.03 eV. The atoms then move, by 3.2 amu^½ Å in mass-weighted distance, and give 0.43 eV to phonons, so the emission peaks at 0.60 eV. Of that relaxation, 0.13 eV is the correction for the cell's size, mostly for the ions' polarisation beyond it. The motion and its forces are only those within the cell. By the forces that set off that motion, the phonons' mean energy is 28 meV, and so the Huang–Rhys factor is 15. That makes the band 0.26 eV wide at half its height in the cold, and 0.37 eV at 300 K. The two states' parabolas cross 0.21 eV up, which is the classical barrier to capture without light. Any error in HSE06's gap passes into these energies. Stiff modes rule the phonons' mean energy, so the Huang–Rhys factor is a lower bound. In our tests in GaN, this method's emission peaks were 0.15 to 0.9 eV too low.", "No growth is in equilibrium with so unstable a crystal. Its own atoms' chemical potentials are on average 0.06 eV higher than those that are used, and one element's may be many times that, which would shift the formation energies, but not the levels.", "The remaining notes are on the crystal's structure and ground state.", "At its size, the gap in r²SCAN+rVV10 is typically 20 to 40% too narrow, by our tests, and can be under half the real one."]}, "run_times": {"this_property": ["Our DFT code, r²SCAN single point, 2 runs (14 atoms): 8 s (3×3×3 k-mesh) and 18 s (5×5×5 k-mesh) on 4 vCPUs (AMD EPYC).", "Our DFT code, r²SCAN single point with band energies (14 atoms, 3×3×3 k-mesh, bands at 47 k-points): 10 s on 16 vCPUs (AMD EPYC).", "Our DFT code, r²SCAN single point with band energies, 2 runs (14 atoms): 11 s (3×3×3 k-mesh, bands at 5 k-points) and 13 s (4×4×4 k-mesh, bands at 4 k-points) on 4 vCPUs.", "Our DFT code, HSE06 single point (14 atoms, 48 k-points): 2.2 min on 16 vCPUs (Intel Xeon).", "Our DFT code, r²SCAN DFPT Γ-point phonons, permittivity and Born charges with their ground state (14 atoms, 72 k-points, further k-points of its own for the field's response): 60 s on 16 vCPUs (AMD EPYC).", "pydefect, finite-size charge corrections, 11 runs: 2 to 4 s each on 4 vCPUs (Intel Xeon), summing to 24 s.", "Its runs, timed or not, include those on the perfect crystal, and any on an element, but not those behind its hull of competing phases."]}}